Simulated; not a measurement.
{"formula": "RbPtPaTe3", "space_group": "Cmcm", "property": "orbital make-up of the electronic states", "method": {"name": "r²SCAN+rVV10, with Löwdin's projections of the states", "program": "our DFT code", "known_error": "In our tests on 61 crystals, our DFT code and VASP agreed within 0.05 eV on a centre and 1 point on a share nine times in ten, but another choice of orbitals often changes a share by 10 to 60% of itself, and typically moves a centre by 0.1 eV, or by 0.3 for an early metal's d and 0.7 for a metal's p."}, "notes": ["Our DFT code projects the states on free atoms' orbitals, made orthogonal by Löwdin's method, and our own script averages over energy, so counts and shares are approximate.", "A shell's centre is the mean energy of the middle 80% of its filled states, over all its element's atoms, and its marks are the means around their 10% and 90% points. Its count includes its share of the bonds, so a formally empty shell has one too.", "Energies are from the valence-band top, and states are counted down to −12 eV, or −17 for Rb 4p, Pa 6d, Te 5s and Te 5p. A shell may have gaps between its marks, so its centre is a mean and needn't be a level. Weight in a distant band can pull a mark far out, and the centre too.", "In reality the 5f states of Pa are much changed by spin–orbit coupling and by correlation, which are left out, so their figures are only a rough guide.", "The shares of the highest filled and the lowest empty state are means over any states that are degenerate with them. Those within 0.3 eV can differ, since a flatter band nearby can outweigh that state.", "The rest of the states lies in shells that aren't named, such as most elements' outer s, or in no orbital, as between the atoms. Most metals' empty p shells aren't projected on, so their neighbours' counts and shares take in part of that weight.", "The d shell of Pa is wide enough to take in part of the neighbours' states, so its weight in the filled states can be too high.", "These states are calculated without spin–orbit coupling, which would split Pt 5d, Rb 4p and Te 5p, and could mix or swap the make-up of the band edges.", "The remaining notes are on the crystal's structure and ground state.", "Few compounds of Pa have been made, so a missing competing phase is likelier than usual.", "The ground state's two gaps alone don't show whether spin–orbit coupling has inverted the bands.", "Without spin–orbit coupling, a narrow gap in r²SCAN+rVV10 of a compound of Sb, Te, Hg or Tl can be too wide as well as too narrow.", "With spin–orbit coupling a gap in r²SCAN+rVV10 is usually too narrow, unless the bands are inverted, so it needn't be nearer the real one than the gap without."], "structure": {"cell": {"a": 4.247, "b": 16.45, "c": 10.902}, "sites": [["Rb", "4c", 0, 0.2502, 0.25], ["Pt", "4c", 0, 0.5259, 0.25], ["Pa", "4a", 0, 0, 0], ["Te", "4c", 0, 0.927, 0.25], ["Te", "8f", 0, 0.3722, 0.5579]], "relaxed_in": "r²SCAN+rVV10", "starting_structure": "a calculated one from the Alexandria database"}, "values": {"filled_shells": {"Rb 4p": {"electrons_per_atom": 6.0, "centre_eV": -12.02, "lower_mark_eV": -12.3, "upper_mark_eV": -11.4}, "Pt 5d": {"electrons_per_atom": 9.1, "centre_eV": -3.03, "lower_mark_eV": -4.7, "upper_mark_eV": -0.9}, "Pa 6d": {"electrons_per_atom": 3.0, "centre_eV": null, "lower_mark_eV": null, "upper_mark_eV": -1.3}, "Pa 5f": {"electrons_per_atom": 1.7, "centre_eV": -1.37, "lower_mark_eV": -3.7, "upper_mark_eV": -0.4}, "Te 5s": {"electrons_per_atom": 1.7, "centre_eV": -11.47, "lower_mark_eV": -12.3, "upper_mark_eV": -8.7}, "Te 5p": {"electrons_per_atom": 4.3, "centre_eV": -3.11, "lower_mark_eV": -5.0, "upper_mark_eV": -1.1}}, "shares_within_0.3_eV_of_the_valence_band_top_percent": {"Pt 5d": 31, "Pa 5f": 30, "Te 5p": 28, "Pa 6d": 8, "the rest": 3}, "shares_within_0.3_eV_of_the_conduction_band_bottom_percent": {"Pa 5f": 89, "Pa 6d": 5, "Te 5p": 2, "Pt 5d": 2, "the rest": 2}, "shares_of_the_highest_filled_state_percent": {"Pa 5f": 54, "Pt 5d": 24, "Te 5p": 21, "the rest": 2}, "shares_of_the_lowest_empty_state_percent": {"Pa 5f": 98, "Pt 5d": 1, "the rest": 1}}, "ground_state": {"method": "r²SCAN+rVV10", "program": "our DFT code", "energy_above_hull_meV_per_atom": 24, "magnetic_order": "none"}, "notes_on_the_results": {"notes": ["Part of Pa 6d lies far down, among the s bands, which pull its lower mark down to −10.7 eV, and can pull its centre too, which comes out at −3.84 eV, so neither is given as a value.", "The highest energy at which Rb 4p holds most of the states is −11.80 eV, with no empty range between that and the next filled states."]}, "run_times": {"this_property": ["Our DFT code, r²SCAN+rVV10 single point with density of states (12 atoms, 147 k-points, 980-point k-mesh for the density of states): 50 s on 16 vCPUs (AMD EPYC)."]}}